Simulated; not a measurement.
{"material": "Zn(0001) on MoN(10−11) (δ-MoN structure)", "family": "metal films on conducting carbides and nitrides", "design": {"metal": "Zn(0001)", "substrate": "MoN(10-11)"}, "interface": "Zn(0001) on MoN(10−11) (δ-MoN structure)", "metal_structure": "hcp", "model": "A clean film on a clean face, at 0 K. It is strained to a common cell with at least six of its atoms to a layer, and never to a smaller one or a multiple of that, even where the two lattices match, so it usually meets the face at many different sites. The work of adhesion is the work to part them, or twice the metal's surface energy if that is less. The contact angle follows from it by the Young–Dupré equation.", "method": "r²SCAN+rVV10 with PAW at 450 eV, in the DFT code. The learned potential PET-MAD searched for the face's reconstruction and the film's placing, and DFT relaxed the lowest that it found, with the ceramic's lower half held and the film's outer layers rigid. There is no dipole correction. Each material's crystal and surface energy, and an insulator's band edges, were calculated once beforehand, and aren't among this design's timed runs.", "check_against_measurements": {"summary": "The work of adhesion was compared with published wetting, mostly read at second hand (Samsonov 1980, Xiao 1996, Nicholas 1998, Frage 2002, and others). Nearly all is of liquid drops, whose works were divided by 0.78, the median ratio of the liquids' measured tensions to the calculated surface energies. Only six pairs on these crystals were scored, too few for a verdict. Changes between Ag, Cu, Co and Ni on TiN were 0.89 J/m² off, against 1.68 for predicting none. The one change of substrate was 2.7 J/m² off, against a single doubtful angle for Co on ZrN, so the least change is supported only for a change of metal. On TiN and TiC, Ag, Cu, Co and Sn came out 0.5 to 1.2 J/m² too high. Pairs that reacted in the laboratory or were disputed were left out, though some are allowed here, such as Co on TiC. The angle was not scored, and the height is unchecked. Those six are all on the rock salt structure. Two that were found later, Cu on Mo₂C and Ag on Ti₂SnC, were missed by 0.1 and 0.2 J/m². The second was calculated to wet fully, so its value is just twice silver's surface energy. The other structures are unchecked, as are films of Sb, Bi and compounds.", "properties": {"work of adhesion": {"bar": "missed, with an error in a change of 1.30 J/m² where at most 0.45 was allowed, on 4 independent changes where 8 were needed", "least_change_taken_as_resolved": "1.5 J/m²"}}}, "work_of_adhesion_J_per_m2": 1.15, "work_to_part_J_per_m2": 2.07, "work_to_part_before_sides_relax_J_per_m2": 2.43, "work_to_part_by_PET_MAD_J_per_m2": 1.72, "given_back_as_sides_relax_J_per_m2": {"film": 0.28, "ceramic": 0.08}, "contact_angle_degrees": 0, "metal_surface_energy_J_per_m2": 0.58, "ceramic_surface_energy_mean_of_both_faces_J_per_m2": 2.66, "first_layer_above_highest_ceramic_atom_angstrom": 2.06, "first_layer_to_nearest_ceramic_atom": {"Zn–N": {"least_angstrom": 2.05, "mean_angstrom": 2.69, "film_atoms": 15, "film_atoms_near_the_least": 7, "near_means_within_angstrom": 0.35}, "Zn–Mo": {"least_angstrom": 2.65, "mean_angstrom": 2.85, "film_atoms": 15, "film_atoms_near_the_least": 14, "near_means_within_angstrom": 0.35}}, "in_the_top_angstrom_of_a_cell_of_the_bare_face": "4 N and 4 Mo", "area_angstrom2": 85.9, "film_principal_strains": [0.0225, -0.0565], "angle_as_laid_between_film_shortest_in_plane_bond_and_face_shortest_repeat_degrees": 11.4, "k_mesh": [4, 3, 1], "crystals": ["MoN is indexed in P63mc, with a = 5.723 Å, c = 5.630 Å, as DFT relaxed it. It started from the Crystallography Open Database's entry 1532798, which PET-MAD relaxed first."], "structure_relaxed_by_PET_MAD": {"cell_angstrom": [[-5.988, -5.347, 0.0], [10.068, -5.347, 0.0], [0.0, 0.0, 30.546]], "elements": ["N", "N", "N", "N", "Mo", "Mo", "Mo", "Mo", "Mo", "Mo", "Mo", "Mo", "N", "N", "N", "N", "N", "N", "N", "N", "Mo", "Mo", "Mo", "Mo", "Mo", "Mo", "Mo", "Mo", "N", "N", "N", "N", "N", "N", "N", "N", "Mo", "Mo", "Mo", "Mo", "Mo", "Mo", "Mo", "Mo", "N", "N", "N", "N", "N", "N", "N", "N", "Mo", "Mo", "Mo", "Mo", "Mo", "Mo", "Mo", "Mo", "N", "N", "N", "N", "N", "N", "N", "N", "Mo", "Mo", "Mo", "Mo", "Mo", "Mo", "Mo", "Mo", "N", "N", "N", "N", "N", "N", "N", "N", "Mo", "Mo", "Mo", "Mo", "Mo", "Mo", "Mo", "Mo", "N", "N", "N", "N", "Zn", "Zn", "Zn", "Zn", "Zn", "Zn", "Zn", "Zn", "Zn", "Zn", "Zn", "Zn", "Zn", "Zn", "Zn", "Zn", "Zn", "Zn", "Zn", "Zn", "Zn", "Zn", "Zn", "Zn", "Zn", "Zn", "Zn", "Zn", "Zn", "Zn", "Zn", "Zn", "Zn", "Zn", "Zn", "Zn", "Zn", "Zn", "Zn", "Zn", "Zn", "Zn", "Zn", "Zn", "Zn", "Zn", "Zn", "Zn", "Zn", "Zn", "Zn", "Zn", "Zn", "Zn", "Zn", "Zn", "Zn", "Zn", "Zn", "Zn"], "positions_angstrom": [[7.078, -6.489, 5.5], [-0.95, -6.489, 5.5], [-1.985, -3.822, 5.52], [6.043, -3.822, 5.52], [0.099, -3.026, 5.948], [2.14, -8.374, 5.948], [5.237, -5.67, 5.96], [-2.791, -5.67, 5.96], [6.252, -8.326, 5.959], [4.212, -2.978, 5.959], [9.131, -5.705, 5.964], [1.103, -5.705, 5.964], [-4.926, -4.945, 6.04], [3.102, -4.945, 6.04], [4.111, -7.618, 6.036], [2.071, -2.271, 6.036], [0.043, -4.558, 7.403], [8.071, -4.558, 7.403], [-0.96, -1.918, 7.4], [1.08, -7.266, 7.4], [7.036, -6.511, 7.582], [-0.992, -6.511, 7.582], [3.047, -6.474, 7.509], [1.007, -1.127, 7.509], [4.079, -9.185, 7.502], [2.039, -3.837, 7.502], [-2.009, -3.823, 7.6], [6.019, -3.823, 7.6], [6.102, -8.398, 8.037], [4.062, -3.05, 8.037], [5.085, -5.715, 8.037], [-2.943, -5.715, 8.037], [3.303, -7.934, 9.15], [1.263, -2.587, 9.15], [-5.841, -5.287, 9.165], [2.187, -5.287, 9.165], [-3.779, -4.519, 9.644], [4.249, -4.519, 9.644], [-0.744, -1.941, 9.602], [1.296, -7.289, 9.602], [0.192, -4.395, 9.602], [8.22, -4.395, 9.602], [5.31, -7.163, 9.653], [3.27, -1.815, 9.653], [7.332, -6.391, 9.768], [-0.696, -6.391, 9.768], [-1.842, -3.766, 9.885], [6.187, -3.766, 9.885], [4.158, -6.08, 11.137], [-3.872, -6.078, 11.145], [5.204, -8.731, 11.13], [3.163, -3.384, 11.133], [3.152, -8.028, 11.313], [1.114, -2.678, 11.315], [7.178, -7.915, 11.306], [-0.85, -7.913, 11.304], [6.194, -5.363, 11.3], [-1.838, -5.363, 11.306], [4.128, -10.628, 11.294], [2.088, -5.281, 11.291], [0.123, -4.545, 11.785], [8.15, -4.547, 11.793], [-0.86, -1.858, 11.774], [1.179, -7.208, 11.768], [-2.663, -4.08, 12.907], [5.372, -4.082, 12.897], [6.352, -6.766, 12.956], [-1.688, -6.767, 12.96], [8.377, -6.022, 13.464], [0.351, -6.021, 13.447], [5.421, -8.688, 13.342], [3.395, -3.351, 13.341], [4.366, -5.949, 13.327], [-3.678, -5.949, 13.342], [-0.669, -3.293, 13.45], [1.361, -8.648, 13.453], [3.362, -7.902, 13.529], [1.328, -2.556, 13.536], [-5.719, -5.241, 13.552], [2.321, -5.236, 13.527], [-1.771, -2.218, 14.887], [0.258, -7.547, 14.885], [-0.706, -4.866, 14.869], [7.319, -4.864, 14.896], [-2.82, -4.199, 15.047], [5.238, -4.216, 15.062], [1.294, -4.102, 15.037], [3.307, -9.439, 15.039], [0.253, -1.437, 15.086], [2.286, -6.786, 15.048], [6.187, -6.761, 15.062], [-1.86, -6.769, 15.069], [4.289, -6.035, 15.374], [-3.739, -6.013, 15.423], [5.38, -8.666, 15.399], [3.325, -3.327, 15.392], [4.892, -8.696, 17.387], [2.943, -10.682, 17.44], [5.603, -11.164, 17.342], [8.083, -11.879, 18.142], [10.168, -12.77, 16.998], [12.492, -13.509, 17.408], [0.623, -12.207, 18.17], [2.594, -13.076, 16.968], [5.07, -13.626, 17.519], [7.758, -14.245, 17.368], [10.323, -15.067, 17.934], [7.21, -9.41, 18.193], [3.42, -15.515, 16.978], [5.859, -16.189, 17.438], [8.386, -16.798, 17.399], [3.25, -9.163, 19.705], [1.268, -10.843, 20.266], [3.677, -11.634, 20.233], [6.015, -12.364, 19.632], [8.412, -13.126, 20.378], [10.908, -13.698, 20.26], [-0.852, -12.768, 20.386], [1.694, -13.364, 20.309], [4.131, -14.138, 20.315], [6.474, -14.855, 19.634], [8.818, -15.612, 20.247], [5.588, -9.924, 20.369], [8.082, -10.551, 20.392], [10.394, -11.279, 19.704], [6.868, -17.359, 19.776], [4.653, -8.747, 22.676], [2.657, -10.53, 22.676], [5.07, -11.243, 22.676], [7.482, -11.956, 22.676], [9.895, -12.669, 22.676], [12.308, -13.382, 22.676], [0.661, -12.312, 22.676], [3.074, -13.025, 22.676], [5.486, -13.738, 22.676], [7.899, -14.451, 22.676], [10.312, -15.164, 22.676], [7.066, -9.46, 22.676], [3.49, -15.521, 22.676], [5.903, -16.234, 22.676], [8.316, -16.947, 22.676], [3.183, -9.104, 25.046], [1.187, -10.886, 25.046], [3.6, -11.599, 25.046], [6.013, -12.312, 25.046], [8.426, -13.025, 25.046], [10.839, -13.738, 25.046], [-0.809, -12.669, 25.046], [1.604, -13.382, 25.046], [4.017, -14.095, 25.046], [6.43, -14.808, 25.046], [8.843, -15.521, 25.046], [5.596, -9.817, 25.046], [8.009, -10.53, 25.046], [10.422, -11.243, 25.046], [6.847, -17.303, 25.046]]}, "structure_relaxed_by_DFT": {"cell_angstrom": [[-5.988, -5.347, 0.0], [10.068, -5.347, 0.0], [0.0, 0.0, 30.546]], "elements": ["N", "N", "N", "N", "Mo", "Mo", "Mo", "Mo", "Mo", "Mo", "Mo", "Mo", "N", "N", "N", "N", "N", "N", "N", "N", "Mo", "Mo", "Mo", "Mo", "Mo", "Mo", "Mo", "Mo", "N", "N", "N", "N", "N", "N", "N", "N", "Mo", "Mo", "Mo", "Mo", "Mo", "Mo", "Mo", "Mo", "N", "N", "N", "N", "N", "N", "N", "N", "Mo", "Mo", "Mo", "Mo", "Mo", "Mo", "Mo", "Mo", "N", "N", "N", "N", "N", "N", "N", "N", "Mo", "Mo", "Mo", "Mo", "Mo", "Mo", "Mo", "Mo", "N", "N", "N", "N", "N", "N", "N", "N", "Mo", "Mo", "Mo", "Mo", "Mo", "Mo", "Mo", "Mo", "N", "N", "N", "N", "Zn", "Zn", "Zn", "Zn", "Zn", "Zn", "Zn", "Zn", "Zn", "Zn", "Zn", "Zn", "Zn", "Zn", "Zn", "Zn", "Zn", "Zn", "Zn", "Zn", "Zn", "Zn", "Zn", "Zn", "Zn", "Zn", "Zn", "Zn", "Zn", "Zn", "Zn", "Zn", "Zn", "Zn", "Zn", "Zn", "Zn", "Zn", "Zn", "Zn", "Zn", "Zn", "Zn", "Zn", "Zn", "Zn", "Zn", "Zn", "Zn", "Zn", "Zn", "Zn", "Zn", "Zn", "Zn", "Zn", "Zn", "Zn", "Zn", "Zn"], "positions_angstrom": [[7.078, -6.489, 5.5], [-0.95, -6.489, 5.5], [-1.985, -3.822, 5.52], [6.043, -3.822, 5.52], [0.099, -3.026, 5.948], [2.14, -8.374, 5.948], [5.237, -5.67, 5.96], [-2.791, -5.67, 5.96], [6.252, -8.326, 5.959], [4.212, -2.978, 5.959], [9.131, -5.705, 5.964], [1.103, -5.705, 5.964], [-4.926, -4.945, 6.04], [3.102, -4.945, 6.04], [4.111, -7.618, 6.036], [2.071, -2.271, 6.036], [0.043, -4.558, 7.403], [8.071, -4.558, 7.403], [-0.96, -1.918, 7.4], [1.08, -7.266, 7.4], [7.036, -6.511, 7.582], [-0.992, -6.511, 7.582], [3.047, -6.474, 7.509], [1.007, -1.127, 7.509], [4.079, -9.185, 7.502], [2.039, -3.837, 7.502], [-2.009, -3.823, 7.6], [6.019, -3.823, 7.6], [6.102, -8.398, 8.037], [4.062, -3.05, 8.037], [5.085, -5.715, 8.037], [-2.943, -5.715, 8.037], [3.303, -7.934, 9.15], [1.263, -2.587, 9.15], [-5.841, -5.287, 9.165], [2.187, -5.287, 9.165], [-3.779, -4.519, 9.644], [4.249, -4.519, 9.644], [-0.744, -1.941, 9.602], [1.296, -7.289, 9.602], [0.192, -4.395, 9.602], [8.22, -4.395, 9.602], [5.31, -7.163, 9.653], [3.27, -1.815, 9.653], [7.332, -6.391, 9.768], [-0.696, -6.391, 9.768], [-1.842, -3.766, 9.885], [6.187, -3.766, 9.885], [4.161, -6.088, 11.117], [-3.87, -6.085, 11.124], [5.219, -8.721, 11.129], [3.182, -3.376, 11.127], [3.19, -8.051, 11.32], [1.157, -2.701, 11.317], [7.176, -7.9, 11.316], [-0.851, -7.899, 11.316], [6.196, -5.372, 11.306], [-1.833, -5.372, 11.31], [4.156, -10.607, 11.305], [2.119, -5.262, 11.3], [0.14, -4.546, 11.772], [8.166, -4.544, 11.794], [-0.823, -1.858, 11.768], [1.22, -7.206, 11.774], [-2.665, -4.079, 12.87], [5.373, -4.079, 12.855], [6.36, -6.772, 12.932], [-1.688, -6.764, 12.933], [8.429, -6.014, 13.433], [0.381, -5.982, 13.416], [5.424, -8.706, 13.338], [3.4, -3.368, 13.334], [4.372, -5.928, 13.322], [-3.668, -5.92, 13.332], [-0.624, -3.312, 13.428], [1.414, -8.65, 13.461], [3.389, -7.907, 13.544], [1.352, -2.559, 13.54], [-5.696, -5.233, 13.529], [2.336, -5.223, 13.52], [-1.731, -2.219, 14.855], [0.281, -7.534, 14.846], [-0.712, -4.881, 14.857], [7.335, -4.88, 14.828], [-2.823, -4.169, 14.993], [5.228, -4.188, 15.002], [1.306, -4.101, 15.064], [3.327, -9.442, 15.061], [0.3, -1.442, 15.058], [2.311, -6.781, 15.038], [6.218, -6.788, 15.003], [-1.823, -6.82, 15.002], [4.339, -6.019, 15.363], [-3.69, -5.995, 15.401], [5.407, -8.667, 15.393], [3.353, -3.344, 15.383], [4.852, -8.662, 17.404], [2.851, -10.631, 17.477], [5.428, -11.108, 17.321], [7.888, -11.871, 17.927], [10.144, -12.702, 17.016], [12.46, -13.461, 17.461], [0.686, -12.209, 17.922], [2.785, -13.078, 16.954], [5.235, -13.614, 17.539], [7.814, -14.32, 17.419], [10.396, -15.114, 17.635], [7.254, -9.397, 17.964], [3.498, -15.536, 17.0], [5.897, -16.172, 17.486], [8.357, -16.849, 17.411], [3.256, -9.124, 19.931], [1.298, -10.842, 20.013], [3.686, -11.626, 19.975], [6.07, -12.363, 19.758], [8.499, -13.087, 20.112], [10.908, -13.711, 19.854], [-0.792, -12.704, 20.024], [1.692, -13.355, 20.088], [4.068, -14.116, 19.989], [6.469, -14.851, 19.878], [8.912, -15.558, 19.894], [5.629, -9.857, 19.938], [8.084, -10.536, 20.142], [10.436, -11.257, 19.788], [6.878, -17.327, 19.878], [4.692, -8.724, 22.348], [2.696, -10.506, 22.348], [5.109, -11.219, 22.348], [7.522, -11.932, 22.348], [9.935, -12.645, 22.348], [12.348, -13.358, 22.348], [0.7, -12.289, 22.348], [3.113, -13.002, 22.348], [5.526, -13.715, 22.348], [7.939, -14.428, 22.348], [10.352, -15.141, 22.348], [7.105, -9.437, 22.348], [3.53, -15.497, 22.348], [5.943, -16.21, 22.348], [8.356, -16.923, 22.348], [3.223, -9.08, 24.718], [1.227, -10.863, 24.718], [3.64, -11.576, 24.718], [6.052, -12.289, 24.718], [8.465, -13.002, 24.718], [10.878, -13.715, 24.718], [-0.769, -12.645, 24.718], [1.644, -13.358, 24.718], [4.056, -14.071, 24.718], [6.469, -14.784, 24.718], [8.882, -15.497, 24.718], [5.636, -9.793, 24.718], [8.049, -10.506, 24.718], [10.462, -11.219, 24.718], [6.886, -17.28, 24.718]]}, "work_of_adhesion_is_capped": "The calculated work to part is larger than the metal's own work of cohesion, so the work of adhesion is the latter. The work to part is the interface's, and a margin of under about 0.1 J/m² doesn't settle which would break first.", "run_times": ["search of a film's placings with PET-MAD (156 atoms): 175 s on 16 vCPUs (AMD EPYC).", "r²SCAN+rVV10 relaxation of a slab, 5 runs (60 to 156 atoms): 119 to 751 s each on 16 vCPUs (AMD EPYC, Intel Xeon)."]}